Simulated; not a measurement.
{"conductor": "TaN (rock salt)", "space_group": "Fm-3m (225)", "shape": "a free-standing (111) film with both faces ending in Ta", "atoms_in_the_bare_cut's_repeat": "Ta2N", "nominal_thickness_nm_at_r²SCAN's_lattice": 0.38, "series": ["The (111) films of TaN (rock salt) with both faces ending in Ta"], "about": "The ballistic conductance counts the channels that are open along the current, with the atoms at rest. It's the most that this perfect periodic structure could pass, with ideal contacts, and isn't a resistivity: a real line conducts far less once it's longer than a mean free path, and roughness can scatter its surface's states most.", "method": "Plane-wave PAW DFT in VASP, in r²SCAN, PBEsol, RPBE and PBEsol+SOC, at 450 eV, with the datasets N and Ta_pv, about 15 Å of vacuum and no dipole correction. The structure is r²SCAN's, and in PBEsol and RPBE it's scaled evenly to that method's own bulk volume, without being relaxed again. PBEsol+SOC adds spin–orbit coupling to PBEsol's converged potential, without further self-consistency. The self-consistent run, which gives the work function, has a Gaussian smearing of 0.06 eV, and k-points that span 60 Å or more. In its fixed potential we took the bands and their slopes at 307 k-points in r²SCAN, on a mesh that is 2 times as fine near the Fermi level. Our own script then continued each level linearly across its cell of that mesh, found the chemical potential at 300 K, and averaged the number of open channels over the electrons' energies. The bulk's values are calculated likewise, along the same direction. The nominal thickness is that of a layer that holds the conductor's atoms at the bulk's mean volume for an atom. The excess energy is at 0 K, over as much of the bulk crystal as its atoms make, with the rest as Ta metal. That is a lower bound, as the conductor may form a richer compound before it can stand beside that element. 1 fΩ m² is 10⁻¹⁵ Ω m², and one quantum is 77.5 µS.", "structure_found_by": "It's a flat cut through the crystal. It keeps r²SCAN's bulk lattice along its plane, in the shortest repeat. PBEsol relaxed all its atoms, both as cut and from a shaken start with no symmetry. The shaken one ended no lower, to within 4 meV, so r²SCAN then relaxed the other. Longer repeats and other packings weren't searched, so it needn't be the lowest form, and a real film might reconstruct or break up. r²SCAN's relaxation has 0.1 eV of smearing, and k-points that span 40 Å or more. With those it also tried a start with parallel moments and one with mixed signs. No moment of 0.1 μB stayed that lowers the cell by 3 meV, so the final runs start with no spin.", "tests": "Our sums gave free electrons' exact conductance within 1% in one, two and three dimensions, but they can miscount at a node or a small gap, usually upwards, unless the mesh there is very fine. Several metals' bulk conductances are within about 1% of those that a second code, our DFT code, gave by another method, and CoSi's and CuAl2's within 3%. A finer mesh moved most tested bulks' by at most about 1%. In seven films, of Cu, Ru, Mo, NiAl, MoP, CoSi and NbAs, a cutoff of 600 eV, 5 Å more vacuum, denser k-points or a finer mesh for the bands moved r²SCAN's conductance by at most 1.1%, its excess energy by 0.4% and its work function by 0.03 eV (0.7%). ", "lab_check": "The conductance hasn't been checked against measurements. The work functions missed our check, on 24 clean faces of ten elements, in films of 1.5 nm or more, against Derry, Kern and Worth's recommended values (as arXiv:1902.07811 quotes them). On average r²SCAN's were 0.28 eV (5.9%) off, PBEsol's 0.20 eV (4.2%) and RPBE's 0.41 eV (8.7%), mostly too low, where our mark was 5%. Their changes between faces were 38 to 43% off, against a mark of 35%, though about 89% had the right sign.", "results": {"r²SCAN": {"ballistic_conductance_along": {"[10-1]": {"in_quanta_of_2e2_over_h_per_nm_of_width": 5.59, "per_area_of_the_cross_section_per_fOhm_m2": 1.14, "the_bulk's_per_fOhm_m2": 1.65, "over_the_bulk's": 0.691, "quanta_with_the_chemical_potential_shifted_by_eV": {"-0.2": 5.05, "-0.1": 5.35, "+0.1": 5.82, "+0.2": 6.04}, "conductivity_over_the_bulk's_if_all_states_had_one_lifetime": 0.446}, "[1-21]": {"in_quanta_of_2e2_over_h_per_nm_of_width": 5.7, "per_area_of_the_cross_section_per_fOhm_m2": 1.16, "the_bulk's_per_fOhm_m2": 1.65, "over_the_bulk's": 0.701, "quanta_with_the_chemical_potential_shifted_by_eV": {"-0.2": 5.22, "-0.1": 5.49, "+0.1": 5.91, "+0.2": 6.13}, "conductivity_over_the_bulk's_if_all_states_had_one_lifetime": 0.446}}, "density_of_states_at_the_chemical_potential_per_eV_and_atom_of_the_conductor": 0.426, "the_bulk's_density_of_states": 0.388, "work_function_eV": 4.85, "excess_energy_eV_per_atom": 0.814, "excess_energy_per_nominal_surface_J_m2": 2.33}, "PBEsol": {"lengths_scaled_by": 0.9947, "ballistic_conductance_along": {"[10-1]": {"in_quanta_of_2e2_over_h_per_nm_of_width": 5.37, "per_area_of_the_cross_section_per_fOhm_m2": 1.1, "the_bulk's_per_fOhm_m2": 1.67, "over_the_bulk's": 0.659, "quanta_with_the_chemical_potential_shifted_by_eV": {"-0.2": 5.35, "-0.1": 5.18, "+0.1": 5.58, "+0.2": 5.75}, "conductivity_over_the_bulk's_if_all_states_had_one_lifetime": 0.41}, "[1-21]": {"in_quanta_of_2e2_over_h_per_nm_of_width": 5.36, "per_area_of_the_cross_section_per_fOhm_m2": 1.1, "the_bulk's_per_fOhm_m2": 1.68, "over_the_bulk's": 0.654, "quanta_with_the_chemical_potential_shifted_by_eV": {"-0.2": 5.38, "-0.1": 5.18, "+0.1": 5.58, "+0.2": 5.77}, "conductivity_over_the_bulk's_if_all_states_had_one_lifetime": 0.41}}, "density_of_states_at_the_chemical_potential_per_eV_and_atom_of_the_conductor": 0.408, "the_bulk's_density_of_states": 0.391, "work_function_eV": 4.9, "excess_energy_eV_per_atom": 0.846, "excess_energy_per_nominal_surface_J_m2": 2.45}, "RPBE": {"lengths_scaled_by": 1.0086, "ballistic_conductance_along": {"[10-1]": {"in_quanta_of_2e2_over_h_per_nm_of_width": 5.36, "per_area_of_the_cross_section_per_fOhm_m2": 1.08, "the_bulk's_per_fOhm_m2": 1.62, "over_the_bulk's": 0.669, "quanta_with_the_chemical_potential_shifted_by_eV": {"-0.2": 4.85, "-0.1": 5.11, "+0.1": 5.62, "+0.2": 5.85}, "conductivity_over_the_bulk's_if_all_states_had_one_lifetime": 0.425}, "[1-21]": {"in_quanta_of_2e2_over_h_per_nm_of_width": 5.4, "per_area_of_the_cross_section_per_fOhm_m2": 1.09, "the_bulk's_per_fOhm_m2": 1.62, "over_the_bulk's": 0.67, "quanta_with_the_chemical_potential_shifted_by_eV": {"-0.2": 4.94, "-0.1": 5.17, "+0.1": 5.65, "+0.2": 5.91}, "conductivity_over_the_bulk's_if_all_states_had_one_lifetime": 0.425}}, "density_of_states_at_the_chemical_potential_per_eV_and_atom_of_the_conductor": 0.437, "the_bulk's_density_of_states": 0.413, "work_function_eV": 4.66, "excess_energy_eV_per_atom": 0.728, "excess_energy_per_nominal_surface_J_m2": 2.05}, "PBEsol+SOC": {"lengths_scaled_by": 0.9947, "ballistic_conductance_along": {"[10-1]": {"in_quanta_of_2e2_over_h_per_nm_of_width": 5.25, "per_area_of_the_cross_section_per_fOhm_m2": 1.07, "the_bulk's_per_fOhm_m2": 1.58, "over_the_bulk's": 0.682, "quanta_with_the_chemical_potential_shifted_by_eV": {"-0.2": 4.85, "-0.1": 5.01, "+0.1": 5.47, "+0.2": 5.61}, "conductivity_over_the_bulk's_if_all_states_had_one_lifetime": 0.427}, "[1-21]": {"in_quanta_of_2e2_over_h_per_nm_of_width": 5.24, "per_area_of_the_cross_section_per_fOhm_m2": 1.07, "the_bulk's_per_fOhm_m2": 1.59, "over_the_bulk's": 0.675, "quanta_with_the_chemical_potential_shifted_by_eV": {"-0.2": 4.86, "-0.1": 5.0, "+0.1": 5.47, "+0.2": 5.63}, "conductivity_over_the_bulk's_if_all_states_had_one_lifetime": 0.427}}, "density_of_states_at_the_chemical_potential_per_eV_and_atom_of_the_conductor": 0.413, "the_bulk's_density_of_states": 0.39}}, "agreement_on_the_conductance_per_area": {"[10-1]": {"range_across_methods_as_percent_of_their_mean": 6, "it_is": "below the bulk's in every method"}, "[1-21]": {"range_across_methods_as_percent_of_their_mean": 8, "it_is": "below the bulk's in every method"}}, "inside_the_film": {"about": "In r²SCAN. The shares of the conductance along [10-1] weigh each state by its projections on the atoms' spheres, which favour d orbitals.", "layers": 3, "spacings_of_the_top_layers_in_the_bulk_and_here_A": [[1.27, 1.155], [1.27, 1.155]], "percent_of_the_conductance_by_layer_from_the_top": [["Ta", 44.7], ["N", 10.5], ["Ta", 44.7]]}, "structure_in_r²SCAN": {"repeat_A": [[3.111, 0.0, 0.0], [1.5555, 2.6942, 0.0]], "currents'_directions": {"[10-1]": [1.0, 0.0, 0.0], "[1-21]": [0.0, -1.0, 0.0]}, "atoms_A": [["Ta", 1.556, 0.898, 7.595], ["N", 3.111, 1.796, 8.75], ["Ta", 0.0, 0.0, 9.905]]}, "run_times": ["r²SCAN relaxation of a bulk crystal, in VASP, 4 runs (1 to 2 atoms): 11 to 34 s each on 16 vCPUs (AMD EPYC, Intel Xeon).", "r²SCAN bands of a bulk crystal, in VASP (2 atoms): 285 s on 16 vCPUs (Intel Xeon).", "PBEsol relaxation of a bulk crystal, in VASP, 4 runs (1 to 2 atoms): 5 to 42 s each on 16 vCPUs (AMD EPYC, Intel Xeon).", "PBEsol bands of a bulk crystal, in VASP (2 atoms): 101 s on 16 vCPUs (Intel Xeon).", "RPBE relaxation of a bulk crystal, in VASP, 4 runs (1 to 2 atoms): 8 to 23 s each on 16 vCPUs (AMD EPYC).", "RPBE bands of a bulk crystal, in VASP (2 atoms): 81 s on 16 vCPUs (AMD EPYC).", "PBEsol bands with spin–orbit coupling of a bulk crystal, in VASP (2 atoms): 402 s on 16 vCPUs (Intel Xeon).", "PBEsol relaxation of a film, in VASP, 2 runs (3 atoms): 27 to 66 s each on 16 vCPUs (AMD EPYC, Intel Xeon).", "r²SCAN relaxation of a film, in VASP (3 atoms): 67 s on 16 vCPUs (AMD EPYC).", "r²SCAN single point of a film, in VASP, 2 runs (3 atoms): 104 to 127 s each on 16 vCPUs (AMD EPYC, Intel Xeon).", "r²SCAN bands of a film, in VASP (3 atoms): 302 s on 16 vCPUs (Intel Xeon).", "r²SCAN single point of a bulk crystal, in VASP, 2 runs (1 to 2 atoms): 65 to 90 s each on 16 vCPUs (Intel Xeon).", "PBEsol bands of a film, in VASP (3 atoms): 109 s on 16 vCPUs (AMD EPYC).", "PBEsol single point of a bulk crystal, in VASP, 2 runs (1 to 2 atoms): 13 to 24 s each on 16 vCPUs (AMD EPYC).", "RPBE bands of a film, in VASP (3 atoms): 86 s on 16 vCPUs (Intel Xeon).", "RPBE single point of a bulk crystal, in VASP, 2 runs (1 to 2 atoms): 8 to 29 s each on 16 vCPUs (AMD EPYC).", "PBEsol bands with spin–orbit coupling of a film, in VASP (3 atoms): 821 s on 16 vCPUs (AMD EPYC)."]}